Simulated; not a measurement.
{"formula": "PbPdNpSe3", "space_group": "P2_1/m", "property": "a calculation that gave no result", "of": {"calculation": "a Mössbauer calculation", "settings": {"element": "Np"}}, "method": {"name": "a Mössbauer calculation, for the crystal as relaxed in r²SCAN+rVV10", "program": "dft"}, "notes": ["The remaining notes are on the crystal's structure and ground state.", "A partly filled 5f shell has several states in r²SCAN, and a calculation can end in one that is up to 0.1 eV per atom above the lowest, with another gap and another ranking of the magnetic orders. In our tests, r²SCAN's volumes for metals with moments on uranium, plutonium or americium ran from 6% too small to 15% too large.", "The ground state's moments on neptunium are the spins alone, without the orbital moments that spin–orbit coupling brings. The real moments on neptunium, and their order, may be quite different, and in many such metals they vanish.", "DFT can miss strong correlation in the 5f bands of neptunium, so the real states at the Fermi level may be quite different.", "r²SCAN+rVV10 can give a metal moments that are too large, or that the real one lacks, and can choose the wrong order."], "caution": "The crystal's structure or ground state is in some doubt; see the notes after the results.", "structure": {"cell": {"a": 8.427, "b": 4.148, "c": 9.102, "beta": 104.71}, "sites": [["Pb", "2e", 0.1742, 0.25, 0.2387], ["Pd", "2e", 0.1048, 0.25, 0.5394], ["Np", "2e", 0.6775, 0.25, 0.1747], ["Se", "2e", 0.097, 0.25, 0.8584], ["Se", "2e", 0.5666, 0.25, 0.8453], ["Se", "2e", 0.7379, 0.25, 0.4885]], "relaxed_in": "r²SCAN+rVV10", "starting_structure": "a calculated one from the Alexandria database"}, "ground_state": {"method": "r²SCAN+rVV10", "program": "dft", "energy_above_hull_meV_per_atom": null, "magnetic_order": "antiferromagnetic"}, "notes_on_the_results": {"notes": ["It was stopped before it finished.", "The remaining notes are on the crystal's structure and ground state.", "The crystal's relaxation moved far from the starting structure.", "The crystal's strongest bonds, judged by their lengths, formed layers before its relaxation, and now form a three-dimensional network.", "In its magnetic order, a distortion strains the crystal by up to 0.2% and shifts atoms by up to 0.01 Å, which is averaged out in the structure that is given.", "The ground state's bands, in r²SCAN+rVV10, touch or overlap only slightly, and that functional can close a real gap."]}, "run_times": {"this_calculation": ["r²SCAN+rVV10 single point with electric field gradients, with its SCF unconverged, 2 runs (24 atoms, 144 k-points, spin-polarised, 800 eV cutoff): 59 min to 1.8 h each on 32 vCPUs (Intel Xeon).", "r²SCAN+rVV10 single point with electric field gradients, out of memory (24 atoms, 144 k-points, spin-polarised, 800 eV cutoff): 2 s on 32 vCPUs (Intel Xeon).", "Together these used 91 vCPU-hours."]}}